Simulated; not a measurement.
{"fragment": "CH3N(CH)CH2", "formula": "C3H6N", "face": "RuAl(110)", "about": "Part of a network of reactions for the thermal atomic layer deposition of RuAl on itself. The slab was cut from the crystal at rev-vdW-DF2's lattice (a = 2.993 Å), and is 6.3 Å thick, with its lowest 50% of atoms held and Al and Ru outermost. In rev-vdW-DF2 its surface energy is 42% above that of the lowest face that was tried, (100), at chemical potentials midway between those of the film's equilibria with its two neighbouring solids. In rev-vdW-DF2's tests of this slab with Cl, CO and an adatom, a finer k-mesh than the energies' moved an energy of adsorption by up to 0.007 eV (0.4%), a wider cell (where the site was the same) by 0.01 eV (0.6%), and more held layers by 0.05 eV (2.7%), where the percentages are of those energies' mean size. The clean slab has no moment in rev-vdW-DF2, but r²SCAN+rVV10 has a magnetic state that is 1 meV an atom lower, which isn't used.", "method": "Plane-wave PAW DFT. rev-vdW-DF2 made the structures and vibrations, from starts that learned potentials proposed, and r²SCAN+rVV10, optB88-vdW and RPBE are single points on those structures. optB88-vdW is close kin to rev-vdW-DF2, so their agreement shows little, and RPBE has no dispersion, so it binds large fragments too weakly. A star marks what is adsorbed. Each fragment is alone in its cell on a clean face, where a film that grows is crowded and rough. Energies are electronic, with no zero-point energy unless they say so. The slab is Al32Ru32, with its lowest 32 atoms held, in a cell of 1.01 nm² by 25 Å, with a dipole correction. Its k-mesh is 2×2 shifted for structures and 3×3 for energies, which are extrapolated from a Gaussian smearing of 0.2 eV. Each energy had a search for lower electronic states. rev-vdW-DF2's also tested for a magnet, and the other methods have spin only where it found one. Free molecules and solids were relaxed in rev-vdW-DF2 too, in cells and meshes of their own, and each method has one cutoff for them and the slab. Atoms count as bonded within 1.22 times the sum of their covalent radii plus 0.1 Å, and hollows of different stacking aren't told apart. Wavenumbers are with the slab held still, so by the reduced mass the stretch of a bond to one of its atoms is too low, by up to about half where that atom is much the lighter.", "search": "The learned potential PET-MAD relaxed 112 starts, which were made by docking it at random sites. It then tried 64 changes to the lowest. Another learned potential relaxed 144 more starts. DFT relaxed 5 of the proposed structures.", "known_errors": ["Against 9 binding energies of H, O and small molecules on Ru, Rh and Ir, derived from measurements, the mean absolute error was 0.33 eV (29% of the mean size) in rev-vdW-DF2, 0.49 (43%) in r²SCAN+rVV10, 0.33 (29%) in optB88-vdW and 0.29 (25%) in RPBE. In rev-vdW-DF2, all of them were too strong. RPBE's error is mostly that of NH₃ and two alkanes, which it binds too weakly or not at all. In rev-vdW-DF2, 7 differences between them of over 0.2 eV (0.61 on average) were 25% off, and 100% had the right sign. So rev-vdW-DF2 missed our pass mark (0.2 eV and 25%, with differences under 50% off and 85% right in sign). Trends between faces are barely tested. No measured case had a halogen, a precursor or a large ligand, or was on Mo or a compound.", "A random 75 early fragments were searched again, about three times as hard and from another seed. In rev-vdW-DF2 that found a state over 0.1 eV lower (3% of a mean formation energy) in 6 of them, by at most 0.8 eV. The larger ones among them had had about 50 to 65 starts on PET-MAD, where later ones have 112."], "first_starts_that_became_something_else_on_PET-MAD": {"CH3N(C)CH2* + H*": 3, "cyclo[CH2CHN(CH3)]*": 1, "CH3NCH2CH*": 1}, "formation_energy_eV": {"reaction": "3 CH4(g) + NH3(g) → CH3N(CH)CH2* + 4.5 H2(g)", "rev-vdW-DF2": 2.78, "r²SCAN+rVV10": 3.18, "optB88-vdW": 2.78, "RPBE": 4.1, "range": "1.32 eV, 41% of their mean size (0.40 eV without RPBE)", "signs": "agree"}, "in_rev-vdW-DF2": {"bonded": "C to 1 Ru (×2)", "bonds_to_the_slab_Å": {"C1–Ru(s)": [1.98], "C4–Ru(s)": [2.14]}, "own_bonds_Å": {"C1–N3": 1.32, "N3–C4": 1.47, "N3–C7": 1.46}, "bader_charge_e": -0.24, "bader_charges_e": {"C1": 0.35, "N3": -1.13, "C4": 0.1, "C7": 0.33}, "work_function_eV": {"clean": 4.91, "with_it": 3.92}, "d_band_centre_of_the_bonded_atoms_when_clean_eV": -0.83, "largest_move_of_a_slab_atom_Å": 0.16, "wavenumbers_cm-1": "34 84 123 126 189 257 316 323 555 581 638 833 849 1034 1089 1093 1100 1179 1299 1362 1390 1424 1437 1525 2901 2929 2934 2948 2992 3039", "poses_and_their_eV_above_it_on_the_structures_mesh": [["C to 1 Ru (×2)", 0.0], ["C to 1 Al and 2 Ru; N to 1 Al; C to 1 Al and 1 Ru", 0.06], ["C to 1 Al and 2 Ru; N to 1 Ru; C to 1 Ru", 0.09], ["C to 2 Ru; N to 1 Ru; C to 1 Al and 1 Ru", 0.11], ["C to 1 Al and 2 Ru; N to 1 Ru; C to 1 Ru", 0.19]], "structure_Å": "C1 0.00 0.00 2.06; H2 0.50 0.74 2.71; N3 -0.64 -0.91 2.77; C4 -1.39 -2.03 2.19; H5 -2.41 -1.97 2.61; H6 -0.95 -2.95 2.60; C7 -0.64 -0.87 4.24; H8 -1.68 -0.79 4.60; H9 -0.20 -1.80 4.63; H10 -0.06 -0.01 4.60; Ru(s) 0.27 0.33 0.12; Ru(s) -1.51 -2.19 0.06"}, "run_times": ["a search for a fragment's poses with the learned potential PET-MAD (74 atoms): 710 s on 16 vCPUs (Intel Xeon).", "relaxations with a learned potential, and not DFT (74 atoms): 20 s on one shared H100.", "rev-vdW-DF2 relaxation of a slab, 6 runs (64 to 74 atoms): 22 to 140 s each on 16 vCPUs (AMD EPYC, Intel Xeon).", "rev-vdW-DF2 single point on a slab, with a search for lower electronic states, 4 runs (64 to 74 atoms): 15 to 615 s each on 16 vCPUs (AMD EPYC, Intel Xeon).", "r²SCAN+rVV10 single point on a slab, with a search for lower electronic states, 2 runs (64 to 74 atoms): 185 to 202 s each on 16 vCPUs (Intel Xeon).", "optB88-vdW single point on a slab, with a search for lower electronic states, 2 runs (64 to 74 atoms): 29 to 127 s each on 16 vCPUs (AMD EPYC, Intel Xeon).", "RPBE single point on a slab, with a search for lower electronic states, 2 runs (64 to 74 atoms): 24 to 57 s each on 16 vCPUs (AMD EPYC, Intel Xeon).", "rev-vdW-DF2 force constants of an adsorbate by finite differences in the DFT code, 2 runs (74 atoms): 422 to 630 s each on 16 vCPUs (Intel Xeon)."]}